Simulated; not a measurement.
{"material": "NbPt₂ on InGaAs₂(110)", "family": "metallic compounds on III–V and II–VI semiconductors", "design": {"semiconductor": "InGaAs2", "face": "(110)", "contact": "NbPt2"}, "name": "NbPt₂ on InGaAs₂(110)", "semiconductor": "InGaAs2", "semiconductor_face": "(110)", "contact": "NbPt2", "contact_structure": "relaxed from COD 1523673", "contact_space_group": "Immm", "spin": "none, so any magnetic order is left out", "terminating_element": null, "segregated_element": null, "method": "Periodic cells of alternating semiconductor and contact, each with two interfaces and its own orientation of the contact, which takes the strain. The learned potential PET-MAD chose each cell's endings and arrangement. Our DFT code then relaxed all but the semiconductor's middle in r²SCAN (PAW, 480 eV). A barrier joins r²SCAN's Fermi level to the bulk's HSE06 band edges through the electrostatic potential in that middle, with spin–orbit coupling in the valence edge. It and the interface energy are means of the cell's two interfaces. The interface energy is against the bulk semiconductor and the strained contact, whose strain energy is the learned potential's, at the chemical potentials given, which are in the middle of any range that is left free, and against the pure element for any added atoms. That with no reservoir has each cell at the potentials that favour it least, of those that the two crystals allow with the difference between the two mixed elements held as given. A relaxation has settled once its forces are under 0.12 eV/Å and the next step promises under 0.03 eV, or once they are under 0.35 eV/Å and two steps have gained under 0.03 eV.", "check_against_measurements": {"summary": "This method failed its comparison with measurements on such contacts. Against 47 published barriers of cleanly laid contacts on III–V crystals, nearly all pure metals and two on an antimony-covered face, it was 0.30 eV off (root mean square), and 0.19 eV too low on average. The difference between two contacts on one crystal was 0.22 eV off, which is worse than the 0.17 eV of predicting none, though the difference between two semiconductors under one metal did beat that. These compounds, the ordered alloys and interface energies are unchecked. So these values are this method's, and aren't known to be a real contact's.", "properties": {}}, "notes": ["arsenic's chemical potential is against its layers as r²SCAN relaxed them, which lie much further apart than in grey arsenic", "every interface is clean and at 0 K; the search lets the outer 3 to 4 Å of each crystal mix, which for a reactive metal can take up most or all of the contact, as that may be only 11 Å thick", "the search is short and can miss the lowest arrangement, and the barriers have no image lowering or band bending", "the k-mesh is shifted to leave out the zone's centre, so states at a band's very edge aren't sampled; a negative barrier means that the Fermi level lies in the band, and its size is rough", "VASP supplied the band edges' small steps from the k-mesh to the true extrema, and the spin–orbit shift", "the two mixed elements' chemical potentials differ as the energies of formation of InAs and GaAs do, or as nearly as the contact allows", "InGaAs₂ is an ordered crystal, which stands for the alloy with equal parts"], "caution": "Some of these results are doubtful; see the notes after them.", "electron_barrier_eV": -0.1, "hole_barrier_eV": 0.62, "hse06_band_gap_eV": 0.52, "interface_energy_J_per_m2": 0.96, "interface_energy_with_no_reservoir_J_per_m2": 1.17, "values_are": "means over the cells", "cells_without_a_result": 0, "barrier_standard_error_eV": 0.07, "barrier_standard_error_is": "from the 0.14 eV by which such a contact's cells usually scatter", "chemical_potentials_against_the_elements_eV": {"In": -0.36, "Ga": -0.49, "As": -0.36, "Nb": -1.16, "Pt": -0.58}, "cells": [{"contact_face": "(001)", "contact_strains_percent": [-0.6, -1.4], "area_angstrom2": 98.4, "formula": "As55Ga28In29Nb27Pt64", "electron_barrier_eV": 0.04, "hole_barrier_eV": 0.48, "interface_energy_J_per_m2": 0.94, "rough_electron_barriers_at_the_semiconductors_upper_and_lower_faces_from_the_field_in_its_middle_eV": [0.17, -0.09], "k_mesh": [4, 2, 1], "largest_force_eV_per_angstrom": 0.035, "relaxation_settled": true, "thickest_mixed_layer_angstrom": 3.0, "contact_atoms": 91, "contact_atoms_over_3.6_angstrom_from_the_semiconductors": 55, "structure_from_the_learned_potential": {"lattice_angstrom": [[8.308, 0.0, 0.0], [0.0, 11.84, 0.0], [1.869, 1.914, 42.993]], "species": ["Pt", "Pt", "Pt", "Pt", "Pt", "Pt", "Pt", "Pt", "Pt", "Nb", "Nb", "Nb", "Nb", "Nb", "Nb", "Nb", "Nb", "Nb", "Pt", "Pt", "Pt", "Pt", "Pt", "Pt", "Pt", "Pt", "Pt", "As", "As", "As", "In", "In", "In", "In", "As", "As", "Ga", "Ga", "As", "As", "As", "As", "Ga", "Ga", "As", "As", "As", "In", "In", "As", "In", "In", "Ga", "Ga", "Ga", "Ga", "As", "As", "As", "As", "As", "In", "As", "In", "As", "In", "As", "In", "Ga", "As", "Ga", "As", "Ga", "As", "Ga", "As", "As", "In", "As", "In", "As", "In", "As", "In", "Ga", "As", "Ga", "As", "Ga", "As", "Ga", "As", "As", "In", "As", "In", "As", "In", "As", "In", "Ga", "As", "Ga", "As", "Ga", "As", "Ga", "As", "As", "As", "As", "As", "In", "In", "In", "In", "Ga", "Ga", "As", "Ga", "Ga", "As", "As", "As", "As", "As", "In", "In", "As", "Pt", "In", "As", "In", "Pt", "Pt", "In", "Ga", "Ga", "As", "As", "Ga", "Pt", "Pt", "Pt", "Pt", "Pt", "Pt", "Pt", "Ga", "Pt", "Pt", "Pt", "Pt", "Pt", "Pt", "Pt", "Pt", "Pt", "Nb", "Nb", "Nb", "Nb", "Nb", "Nb", "Nb", "Nb", "Nb", "Pt", "Pt", "Pt", "Pt", "Pt", "Pt", "Pt", "Pt", "Pt", "Pt", "Pt", "Pt", "Pt", "Pt", "Pt", "Pt", "Pt", "Pt", "Nb", "Nb", "Nb", "Nb", "Nb", "Nb", "Nb", "Nb", "Nb", "Pt", "Pt", "Pt", "Pt", "Pt", "Pt", "Pt", "Pt", "Pt"], "cartesian_positions_angstrom": [[5.768, 3.322, -18.38], [5.779, 7.241, -18.37], [2.989, 11.189, -18.364], [5.764, 11.188, -18.363], [3.001, 3.332, -18.351], [2.993, 7.238, -18.345], [0.231, 11.203, -18.344], [0.231, 7.245, -18.321], [0.23, 3.336, -18.314], [7.133, 1.32, -17.052], [1.625, 1.34, -17.036], [4.371, 9.208, -17.027], [4.361, 1.299, -17.009], [7.166, 9.254, -16.981], [1.607, 9.24, -16.962], [4.413, 5.284, -16.931], [7.168, 5.274, -16.882], [1.604, 5.278, -16.865], [5.762, 3.174, -15.623], [5.799, 7.369, -15.624], [3.026, 3.256, -15.568], [3.023, 7.283, -15.568], [2.981, 11.228, -15.521], [0.179, 11.284, -15.493], [5.701, 11.229, -15.507], [0.255, 7.332, -15.489], [0.226, 3.138, -15.443], [5.873, 5.245, -14.312], [3.167, 5.249, -14.059], [0.276, 5.245, -14.038], [1.9, 1.461, -13.963], [6.809, 1.438, -13.943], [2.097, 8.846, -13.65], [6.31, 8.83, -13.534], [4.245, 10.59, -13.441], [0.051, 10.407, -13.172], [4.008, 5.976, -11.52], [8.31, 6.033, -11.516], [6.151, 7.259, -11.451], [6.337, 1.292, -11.389], [2.099, 1.28, -11.382], [2.041, 7.429, -11.422], [4.217, 11.845, -11.301], [0.06, 11.758, -11.106], [4.14, 4.58, -9.452], [0.016, 4.622, -9.451], [4.188, 10.459, -9.275], [6.252, 3.046, -9.422], [2.066, 3.014, -9.392], [8.298, 10.376, -9.142], [6.209, 8.806, -9.326], [2.11, 8.885, -9.264], [4.158, 5.884, -7.286], [0.007, 5.904, -7.283], [4.164, 11.87, -7.245], [8.294, 11.885, -7.208], [6.229, 1.422, -7.323], [2.075, 1.392, -7.309], [6.229, 7.24, -7.251], [2.095, 7.245, -7.248], [0.0, 10.478, -5.193], [6.231, 8.88, -5.193], [0.0, 4.557, -5.193], [6.231, 2.96, -5.193], [4.154, 10.478, -5.193], [2.077, 8.88, -5.193], [4.154, 4.557, -5.193], [2.077, 2.96, -5.193], [0.0, 0.0, -3.116], [6.231, 7.283, -3.116], [0.0, 5.92, -3.116], [6.231, 1.363, -3.116], [4.154, 0.0, -3.116], [2.077, 7.283, -3.116], [4.154, 5.92, -3.116], [2.077, 1.363, -3.116], [0.0, 10.478, -1.038], [6.231, 8.88, -1.038], [0.0, 4.557, -1.038], [6.231, 2.96, -1.038], [4.154, 10.478, -1.038], [2.077, 8.88, -1.038], [4.154, 4.557, -1.038], [2.077, 2.96, -1.038], [0.0, 0.0, 1.038], [6.231, 7.283, 1.038], [0.0, 5.92, 1.038], [6.231, 1.363, 1.038], [4.154, 0.0, 1.038], [2.077, 7.283, 1.038], [4.154, 5.92, 1.038], [2.077, 1.363, 1.038], [0.0, 10.478, 3.116], [6.231, 8.88, 3.116], [0.0, 4.557, 3.116], [6.231, 2.96, 3.116], [4.154, 10.478, 3.116], [2.077, 8.88, 3.116], [4.154, 4.557, 3.116], [2.077, 2.96, 3.116], [0.0, 0.0, 5.193], [6.231, 7.283, 5.193], [0.0, 5.92, 5.193], [6.231, 1.363, 5.193], [4.154, 0.0, 5.193], [2.077, 7.283, 5.193], [4.154, 5.92, 5.193], [2.077, 1.363, 5.193], [4.171, 4.521, 7.191], [8.261, 4.557, 7.232], [4.14, 10.472, 7.267], [0.024, 10.456, 7.297], [2.057, 3.022, 7.195], [6.215, 8.91, 7.285], [2.09, 8.854, 7.334], [6.234, 2.871, 7.348], [4.071, 5.903, 9.19], [8.254, 5.975, 9.235], [2.217, 1.416, 9.207], [0.206, 11.856, 9.34], [4.124, 11.643, 9.46], [6.124, 7.258, 9.346], [6.285, 1.157, 9.386], [2.03, 7.292, 9.5], [4.123, 4.466, 11.162], [8.234, 4.52, 11.174], [6.2, 2.907, 11.315], [1.996, 2.886, 11.367], [1.217, 10.963, 11.618], [3.75, 10.432, 11.653], [5.68, 8.199, 11.754], [6.234, 10.898, 11.952], [1.991, 8.203, 12.059], [7.964, 9.355, 12.981], [1.507, 1.015, 13.215], [4.15, 0.857, 13.422], [4.831, 5.361, 13.357], [7.595, 5.341, 13.399], [7.397, 1.406, 13.535], [2.069, 5.281, 13.629], [3.87, 9.7, 13.998], [6.269, 7.299, 14.205], [6.108, 3.343, 14.293], [3.488, 7.247, 14.447], [0.723, 7.252, 14.442], [6.179, 11.18, 14.481], [0.628, 3.287, 14.582], [3.373, 3.227, 14.558], [0.747, 10.928, 14.654], [2.154, 9.312, 16.008], [2.074, 1.133, 16.009], [7.654, 9.182, 16.008], [4.865, 5.233, 16.031], [4.853, 1.257, 16.079], [7.62, 5.252, 16.053], [7.616, 1.246, 16.06], [4.938, 9.176, 16.108], [2.082, 5.258, 16.098], [3.476, 3.239, 17.425], [0.715, 3.237, 17.432], [6.242, 3.261, 17.441], [0.713, 7.224, 17.432], [6.256, 7.186, 17.456], [3.488, 7.211, 17.45], [6.256, 11.144, 17.487], [3.514, 11.15, 17.516], [0.707, 11.141, 17.565], [4.863, 5.222, 18.84], [4.875, 1.296, 18.879], [4.875, 9.158, 18.884], [2.096, 5.227, 18.858], [2.104, 1.297, 18.854], [2.106, 9.151, 18.854], [7.644, 5.218, 18.843], [7.639, 1.299, 18.866], [7.64, 9.156, 18.863], [3.485, 3.263, 20.345], [3.484, 11.144, 20.339], [3.486, 7.188, 20.348], [0.717, 3.258, 20.344], [0.718, 11.146, 20.353], [0.717, 7.19, 20.339], [6.255, 3.265, 20.342], [6.258, 11.147, 20.347], [6.255, 7.184, 20.335], [2.103, 1.279, 21.748], [2.102, 9.163, 21.762], [2.1, 5.229, 21.76], [7.636, 1.28, 21.754], [7.64, 9.163, 21.742], [7.64, 5.227, 21.742], [4.87, 1.279, 21.749], [4.866, 9.163, 21.752], [4.868, 5.229, 21.749], [3.483, 3.261, 23.162], [3.482, 11.133, 23.168], [3.483, 7.197, 23.178], [0.719, 3.256, 23.158], [0.72, 11.135, 23.171], [0.717, 7.197, 23.162], [6.251, 3.256, 23.166], [6.253, 11.124, 23.163], [6.255, 7.202, 23.156]]}, "structure_relaxed_in_r2scan": {"lattice_angstrom": [[8.308, 0.0, 0.0], [0.0, 11.84, 0.0], [1.876, 1.932, 42.975]], "species": ["Pt", "Pt", "Pt", "Pt", "Pt", "Pt", "Pt", "Pt", "Pt", "Nb", "Nb", "Nb", "Nb", "Nb", "Nb", "Nb", "Nb", "Nb", "Pt", "Pt", "Pt", "Pt", "Pt", "Pt", "Pt", "Pt", "Pt", "As", "As", "As", "In", "In", "In", "In", "As", "As", "Ga", "Ga", "As", "As", "As", "As", "Ga", "Ga", "As", "As", "As", "In", "In", "As", "In", "In", "Ga", "Ga", "Ga", "Ga", "As", "As", "As", "As", "As", "In", "As", "In", "As", "In", "As", "In", "Ga", "As", "Ga", "As", "Ga", "As", "Ga", "As", "As", "In", "As", "In", "As", "In", "As", "In", "Ga", "As", "Ga", "As", "Ga", "As", "Ga", "As", "As", "In", "As", "In", "As", "In", "As", "In", "Ga", "As", "Ga", "As", "Ga", "As", "Ga", "As", "As", "As", "As", "As", "In", "In", "In", "In", "Ga", "Ga", "As", "Ga", "Ga", "As", "As", "As", "As", "As", "In", "In", "As", "Pt", "In", "As", "In", "Pt", "Pt", "In", "Ga", "Ga", "As", "As", "Ga", "Pt", "Pt", "Pt", "Pt", "Pt", "Pt", "Pt", "Ga", "Pt", "Pt", "Pt", "Pt", "Pt", "Pt", "Pt", "Pt", "Pt", "Nb", "Nb", "Nb", "Nb", "Nb", "Nb", "Nb", "Nb", "Nb", "Pt", "Pt", "Pt", "Pt", "Pt", "Pt", "Pt", "Pt", "Pt", "Pt", "Pt", "Pt", "Pt", "Pt", "Pt", "Pt", "Pt", "Pt", "Nb", "Nb", "Nb", "Nb", "Nb", "Nb", "Nb", "Nb", "Nb", "Pt", "Pt", "Pt", "Pt", "Pt", "Pt", "Pt", "Pt", "Pt"], "cartesian_positions_angstrom": [[5.764, 3.285, -18.458], [5.785, 7.274, -18.432], [2.992, 11.17, -18.343], [5.753, 11.165, -18.369], [3.004, 3.304, -18.37], [2.982, 7.256, -18.344], [0.241, 11.189, -18.326], [0.235, 7.27, -18.305], [0.23, 3.304, -18.348], [7.12, 1.314, -17.09], [1.639, 1.353, -17.035], [4.363, 9.191, -17.015], [4.36, 1.283, -17.02], [7.18, 9.272, -16.962], [1.604, 9.235, -16.902], [4.438, 5.283, -17.112], [7.158, 5.261, -17.041], [1.598, 5.265, -16.972], [5.758, 3.228, -15.728], [5.817, 7.33, -15.707], [3.059, 3.4, -15.574], [3.072, 7.102, -15.557], [2.976, 11.225, -15.515], [0.181, 11.348, -15.486], [5.702, 11.237, -15.525], [0.261, 7.163, -15.482], [0.221, 3.202, -15.499], [5.902, 5.252, -14.375], [3.511, 5.212, -13.863], [-0.002, 5.217, -13.892], [1.913, 1.516, -14.033], [6.762, 1.472, -14.023], [2.096, 8.762, -13.708], [6.296, 8.821, -13.609], [4.241, 10.542, -13.45], [0.073, 10.33, -13.194], [3.996, 6.014, -11.355], [8.298, 6.052, -11.412], [6.138, 7.279, -11.454], [6.326, 1.294, -11.442], [2.082, 1.304, -11.429], [2.028, 7.441, -11.387], [4.191, 11.847, -11.357], [0.054, 11.741, -11.184], [4.14, 4.548, -9.379], [0.009, 4.608, -9.393], [4.177, 10.488, -9.296], [6.259, 3.012, -9.447], [2.054, 2.989, -9.409], [8.281, 10.404, -9.17], [6.196, 8.834, -9.339], [2.096, 8.925, -9.256], [4.157, 5.898, -7.266], [0.001, 5.919, -7.265], [4.162, 11.87, -7.251], [8.286, 11.88, -7.217], [6.224, 1.42, -7.322], [2.068, 1.386, -7.309], [6.224, 7.257, -7.259], [2.09, 7.258, -7.252], [0.0, 10.478, -5.193], [6.231, 8.88, -5.193], [0.0, 4.557, -5.193], [6.231, 2.96, -5.193], [4.154, 10.478, -5.193], [2.077, 8.88, -5.193], [4.154, 4.557, -5.193], [2.077, 2.96, -5.193], [0.0, 0.0, -3.116], [6.231, 7.283, -3.116], [0.0, 5.92, -3.116], [6.231, 1.363, -3.116], [4.154, 0.0, -3.116], [2.077, 7.283, -3.116], [4.154, 5.92, -3.116], [2.077, 1.363, -3.116], [0.0, 10.478, -1.038], [6.231, 8.88, -1.038], [0.0, 4.557, -1.038], [6.231, 2.96, -1.038], [4.154, 10.478, -1.038], [2.077, 8.88, -1.038], [4.154, 4.557, -1.038], [2.077, 2.96, -1.038], [0.0, 0.0, 1.038], [6.231, 7.283, 1.038], [0.0, 5.92, 1.038], [6.231, 1.363, 1.038], [4.154, 0.0, 1.038], [2.077, 7.283, 1.038], [4.154, 5.92, 1.038], [2.077, 1.363, 1.038], [0.0, 10.478, 3.116], [6.231, 8.88, 3.116], [0.0, 4.557, 3.116], [6.231, 2.96, 3.116], [4.154, 10.478, 3.116], [2.077, 8.88, 3.116], [4.154, 4.557, 3.116], [2.077, 2.96, 3.116], [0.0, 0.0, 5.193], [6.231, 7.283, 5.193], [0.0, 5.92, 5.193], [6.231, 1.363, 5.193], [4.154, 0.0, 5.193], [2.077, 7.283, 5.193], [4.154, 5.92, 5.193], [2.077, 1.363, 5.193], [4.168, 4.519, 7.19], [8.249, 4.558, 7.234], [4.134, 10.474, 7.27], [0.034, 10.455, 7.29], [2.048, 3.025, 7.193], [6.216, 8.917, 7.287], [2.094, 8.845, 7.341], [6.223, 2.873, 7.348], [4.085, 5.894, 9.203], [8.252, 5.965, 9.258], [2.222, 1.419, 9.209], [0.211, 11.856, 9.345], [4.129, 11.646, 9.482], [6.13, 7.268, 9.351], [6.297, 1.16, 9.361], [2.034, 7.276, 9.499], [4.148, 4.451, 11.178], [8.195, 4.473, 11.176], [6.181, 2.827, 11.358], [2.004, 2.874, 11.379], [1.205, 10.9, 11.596], [3.765, 10.411, 11.66], [5.69, 8.202, 11.774], [6.291, 10.869, 11.934], [2.015, 8.204, 12.074], [7.98, 9.295, 13.016], [1.489, 0.943, 13.18], [4.122, 0.889, 13.411], [4.838, 5.322, 13.405], [7.644, 5.34, 13.421], [7.384, 1.37, 13.54], [2.102, 5.263, 13.693], [3.835, 9.735, 14.033], [6.282, 7.283, 14.216], [6.175, 3.34, 14.354], [3.509, 7.258, 14.465], [0.751, 7.264, 14.521], [6.078, 11.153, 14.459], [0.683, 3.257, 14.628], [3.43, 3.244, 14.622], [0.746, 10.907, 14.672], [2.172, 9.334, 16.024], [2.068, 1.129, 15.998], [7.642, 9.2, 16.01], [4.874, 5.245, 16.055], [4.837, 1.254, 16.087], [7.632, 5.268, 16.054], [7.582, 1.25, 16.047], [4.942, 9.16, 16.126], [2.075, 5.275, 16.127], [3.476, 3.242, 17.431], [0.716, 3.229, 17.413], [6.242, 3.284, 17.444], [0.721, 7.253, 17.422], [6.258, 7.193, 17.468], [3.485, 7.213, 17.474], [6.256, 11.148, 17.477], [3.504, 11.165, 17.528], [0.722, 11.15, 17.557], [4.868, 5.226, 18.84], [4.872, 1.303, 18.87], [4.872, 9.178, 18.887], [2.09, 5.233, 18.854], [2.106, 1.304, 18.845], [2.103, 9.165, 18.858], [7.648, 5.229, 18.824], [7.634, 1.3, 18.845], [7.644, 9.174, 18.846], [3.482, 3.274, 20.332], [3.489, 11.154, 20.33], [3.481, 7.203, 20.341], [0.72, 3.256, 20.322], [0.718, 11.16, 20.326], [0.723, 7.198, 20.33], [6.259, 3.271, 20.317], [6.255, 11.159, 20.33], [6.257, 7.197, 20.314], [2.109, 1.29, 21.724], [2.104, 9.183, 21.749], [2.1, 5.231, 21.732], [7.637, 1.283, 21.722], [7.644, 9.186, 21.707], [7.642, 5.23, 21.704], [4.874, 1.291, 21.72], [4.868, 9.177, 21.734], [4.874, 5.236, 21.725], [3.49, 3.252, 23.136], [3.486, 11.171, 23.149], [3.478, 7.21, 23.163], [0.726, 3.241, 23.122], [0.735, 11.175, 23.139], [0.729, 7.216, 23.135], [6.249, 3.247, 23.125], [6.248, 11.146, 23.127], [6.25, 7.222, 23.117]]}}, {"contact_face": "(001)", "contact_strains_percent": [-0.6, -1.3], "area_angstrom2": 98.4, "formula": "As52Ga24In28Nb27Pt54", "electron_barrier_eV": -0.14, "hole_barrier_eV": 0.66, "interface_energy_J_per_m2": 1.01, "k_mesh": [4, 2, 1], "largest_force_eV_per_angstrom": 0.083, "relaxation_settled": true, "thickest_mixed_layer_angstrom": 0.0, "contact_atoms": 81, "contact_atoms_over_3.6_angstrom_from_the_semiconductors": 49, "structure_from_the_learned_potential": {"lattice_angstrom": [[8.308, 0.0, 0.0], [0.0, 11.84, 0.0], [3.689, 1.295, 40.036]], "species": ["Pt", "Pt", "Pt", "Pt", "Pt", "Pt", "Pt", "Pt", "Pt", "Nb", "Nb", "Nb", "Nb", "Nb", "Nb", "Nb", "Nb", "Nb", "Pt", "Pt", "Pt", "Pt", "Pt", "Pt", "Pt", "Pt", "Pt", "As", "As", "In", "In", "In", "In", "As", "As", "Ga", "As", "As", "Ga", "As", "Ga", "As", "Ga", "As", "As", "As", "As", "In", "In", "In", "In", "Ga", "Ga", "Ga", "Ga", "As", "As", "As", "As", "As", "In", "As", "In", "As", "In", "As", "In", "Ga", "As", "Ga", "As", "Ga", "As", "Ga", "As", "As", "In", "As", "In", "As", "In", "As", "In", "Ga", "As", "Ga", "As", "Ga", "As", "Ga", "As", "As", "In", "As", "In", "As", "In", "As", "In", "Ga", "As", "Ga", "As", "Ga", "As", "Ga", "As", "As", "As", "As", "As", "In", "In", "In", "In", "Ga", "Ga", "As", "Ga", "As", "As", "Ga", "As", "As", "As", "In", "In", "In", "In", "As", "As", "Pt", "Pt", "Pt", "Pt", "Pt", "Pt", "Pt", "Pt", "Pt", "Nb", "Nb", "Nb", "Nb", "Nb", "Nb", "Nb", "Nb", "Nb", "Pt", "Pt", "Pt", "Pt", "Pt", "Pt", "Pt", "Pt", "Pt", "Pt", "Pt", "Pt", "Pt", "Pt", "Pt", "Pt", "Pt", "Pt", "Nb", "Nb", "Nb", "Nb", "Nb", "Nb", "Nb", "Nb", "Nb", "Pt", "Pt", "Pt", "Pt", "Pt", "Pt", "Pt", "Pt", "Pt"], "cartesian_positions_angstrom": [[7.31, 7.951, -18.183], [2.68, 9.263, -18.164], [3.608, 6.623, -18.142], [5.452, 1.366, -18.168], [8.202, 5.314, -18.146], [4.525, 4.004, -18.134], [1.74, 11.891, -18.162], [0.81, 2.68, -18.147], [6.393, 10.579, -18.14], [4.06, 11.234, -16.839], [3.114, 2.054, -16.849], [4.992, 8.595, -16.829], [1.323, 7.28, -16.824], [5.912, 5.986, -16.779], [6.807, 3.324, -16.796], [2.198, 4.652, -16.78], [0.398, 9.916, -16.737], [7.771, 0.688, -16.72], [7.322, 7.918, -15.404], [8.247, 5.339, -15.326], [5.344, 1.281, -15.366], [1.78, 11.904, -15.342], [2.79, 9.3, -15.301], [3.601, 6.607, -15.285], [6.38, 10.553, -15.293], [0.768, 2.719, -15.29], [4.582, 3.986, -15.266], [8.458, 10.673, -13.917], [4.253, 11.003, -13.96], [1.215, 7.676, -13.808], [5.243, 8.237, -13.771], [3.017, 2.117, -13.836], [6.734, 2.884, -13.748], [3.427, 5.062, -13.378], [0.885, 4.429, -13.26], [0.139, 11.843, -11.59], [6.403, 1.44, -11.548], [6.108, 7.229, -11.481], [4.317, 11.865, -11.44], [2.254, 1.359, -11.46], [8.247, 5.845, -11.257], [1.899, 7.348, -11.303], [3.997, 6.001, -11.145], [8.281, 10.559, -9.432], [4.233, 10.469, -9.39], [8.273, 4.495, -9.24], [4.147, 4.501, -9.255], [6.28, 8.856, -9.401], [6.229, 2.897, -9.36], [2.069, 2.936, -9.348], [2.05, 9.029, -9.305], [8.29, 11.843, -7.272], [4.157, 11.826, -7.272], [0.018, 5.942, -7.226], [4.168, 5.938, -7.233], [2.094, 7.317, -7.302], [6.254, 7.296, -7.292], [2.071, 1.34, -7.282], [6.213, 1.35, -7.265], [0.0, 10.478, -5.193], [6.231, 8.88, -5.193], [0.0, 4.557, -5.193], [6.231, 2.96, -5.193], [4.154, 10.478, -5.193], [2.077, 8.88, -5.193], [4.154, 4.557, -5.193], [2.077, 2.96, -5.193], [0.0, 0.0, -3.116], [6.231, 7.283, -3.116], [0.0, 5.92, -3.116], [6.231, 1.363, -3.116], [4.154, 0.0, -3.116], [2.077, 7.283, -3.116], [4.154, 5.92, -3.116], [2.077, 1.363, -3.116], [0.0, 10.478, -1.038], [6.231, 8.88, -1.038], [0.0, 4.557, -1.038], [6.231, 2.96, -1.038], [4.154, 10.478, -1.038], [2.077, 8.88, -1.038], [4.154, 4.557, -1.038], [2.077, 2.96, -1.038], [0.0, 0.0, 1.038], [6.231, 7.283, 1.038], [0.0, 5.92, 1.038], [6.231, 1.363, 1.038], [4.154, 0.0, 1.038], [2.077, 7.283, 1.038], [4.154, 5.92, 1.038], [2.077, 1.363, 1.038], [0.0, 10.478, 3.116], [6.231, 8.88, 3.116], [0.0, 4.557, 3.116], [6.231, 2.96, 3.116], [4.154, 10.478, 3.116], [2.077, 8.88, 3.116], [4.154, 4.557, 3.116], [2.077, 2.96, 3.116], [0.0, 0.0, 5.193], [6.231, 7.283, 5.193], [0.0, 5.92, 5.193], [6.231, 1.363, 5.193], [4.154, 0.0, 5.193], [2.077, 7.283, 5.193], [4.154, 5.92, 5.193], [2.077, 1.363, 5.193], [8.262, 4.489, 7.198], [4.139, 4.492, 7.206], [4.214, 10.462, 7.297], [8.278, 10.545, 7.344], [2.039, 9.003, 7.195], [2.059, 2.933, 7.279], [6.223, 2.887, 7.296], [6.263, 8.853, 7.297], [3.986, 6.011, 9.082], [8.233, 5.855, 9.202], [1.888, 7.355, 9.226], [4.308, 11.85, 9.351], [2.245, 1.344, 9.38], [6.092, 7.24, 9.402], [0.131, 11.831, 9.505], [6.391, 1.426, 9.479], [0.873, 4.424, 11.185], [3.415, 5.065, 11.306], [6.719, 2.878, 11.673], [5.233, 8.235, 11.7], [3.002, 2.125, 11.75], [1.205, 7.683, 11.734], [4.221, 11.02, 11.891], [8.435, 10.693, 11.86], [4.573, 3.97, 13.187], [6.346, 10.532, 13.215], [0.757, 2.703, 13.214], [3.595, 6.598, 13.215], [2.789, 9.287, 13.23], [1.799, 11.897, 13.264], [8.235, 5.325, 13.254], [5.324, 1.262, 13.287], [7.313, 7.904, 13.33], [7.763, 0.67, 14.626], [0.391, 9.908, 14.647], [2.19, 4.641, 14.702], [5.903, 5.975, 14.709], [6.8, 3.309, 14.721], [1.316, 7.265, 14.751], [4.988, 8.576, 14.76], [3.107, 2.047, 14.774], [4.054, 11.218, 14.782], [6.394, 10.563, 16.062], [4.519, 3.989, 16.058], [0.802, 2.664, 16.066], [1.732, 11.875, 16.083], [8.195, 5.298, 16.072], [5.448, 1.35, 16.088], [3.6, 6.606, 16.07], [2.67, 9.246, 16.087], [7.307, 7.936, 16.109], [1.296, 7.264, 17.578], [5.902, 5.958, 17.568], [2.203, 4.635, 17.546], [0.372, 9.903, 17.57], [4.985, 8.589, 17.568], [7.749, 0.696, 17.554], [4.064, 11.218, 17.574], [6.818, 3.33, 17.568], [3.13, 2.007, 17.574], [7.295, 7.923, 18.984], [3.598, 6.606, 18.984], [8.208, 5.298, 18.985], [6.372, 10.557, 18.972], [2.677, 9.239, 18.98], [5.442, 1.352, 18.982], [1.753, 11.875, 18.986], [4.511, 3.984, 18.98], [0.822, 2.666, 18.973], [1.29, 7.27, 20.403], [5.9, 5.95, 20.412], [2.204, 4.64, 20.386], [0.371, 9.902, 20.392], [4.991, 8.579, 20.387], [7.756, 0.691, 20.382], [4.064, 11.216, 20.395], [6.822, 3.322, 20.389], [3.133, 2.008, 20.402]]}, "structure_relaxed_in_r2scan": {"lattice_angstrom": [[8.308, 0.0, 0.0], [0.0, 11.84, 0.0], [3.673, 1.334, 40.047]], "species": ["Pt", "Pt", "Pt", "Pt", "Pt", "Pt", "Pt", "Pt", "Pt", "Nb", "Nb", "Nb", "Nb", "Nb", "Nb", "Nb", "Nb", "Nb", "Pt", "Pt", "Pt", "Pt", "Pt", "Pt", "Pt", "Pt", "Pt", "As", "As", "In", "In", "In", "In", "As", "As", "Ga", "As", "As", "Ga", "As", "Ga", "As", "Ga", "As", "As", "As", "As", "In", "In", "In", "In", "Ga", "Ga", "Ga", "Ga", "As", "As", "As", "As", "As", "In", "As", "In", "As", "In", "As", "In", "Ga", "As", "Ga", "As", "Ga", "As", "Ga", "As", "As", "In", "As", "In", "As", "In", "As", "In", "Ga", "As", "Ga", "As", "Ga", "As", "Ga", "As", "As", "In", "As", "In", "As", "In", "As", "In", "Ga", "As", "Ga", "As", "Ga", "As", "Ga", "As", "As", "As", "As", "As", "In", "In", "In", "In", "Ga", "Ga", "As", "Ga", "As", "As", "Ga", "As", "As", "As", "In", "In", "In", "In", "As", "As", "Pt", "Pt", "Pt", "Pt", "Pt", "Pt", "Pt", "Pt", "Pt", "Nb", "Nb", "Nb", "Nb", "Nb", "Nb", "Nb", "Nb", "Nb", "Pt", "Pt", "Pt", "Pt", "Pt", "Pt", "Pt", "Pt", "Pt", "Pt", "Pt", "Pt", "Pt", "Pt", "Pt", "Pt", "Pt", "Pt", "Nb", "Nb", "Nb", "Nb", "Nb", "Nb", "Nb", "Nb", "Nb", "Pt", "Pt", "Pt", "Pt", "Pt", "Pt", "Pt", "Pt", "Pt"], "cartesian_positions_angstrom": [[7.358, 7.885, -18.224], [2.709, 9.19, -18.182], [3.621, 6.557, -18.16], [5.478, 1.285, -18.18], [8.233, 5.246, -18.171], [4.542, 3.931, -18.152], [1.773, 11.809, -18.16], [0.835, 2.598, -18.163], [6.427, 10.506, -18.145], [4.096, 11.163, -16.887], [3.135, 1.991, -16.859], [5.052, 8.5, -16.88], [1.358, 7.206, -16.755], [5.935, 5.899, -16.832], [6.825, 3.247, -16.818], [2.212, 4.589, -16.826], [0.418, 9.836, -16.808], [7.787, 0.634, -16.71], [7.334, 7.829, -15.464], [8.244, 5.25, -15.385], [5.322, 1.199, -15.366], [1.791, 11.799, -15.35], [2.876, 9.244, -15.369], [3.681, 6.537, -15.344], [6.424, 10.498, -15.303], [0.806, 2.641, -15.342], [4.612, 3.944, -15.29], [8.427, 10.784, -13.738], [4.275, 10.966, -13.935], [1.052, 8.199, -13.706], [5.287, 8.181, -13.805], [2.999, 2.099, -13.848], [6.728, 2.896, -13.779], [3.391, 5.035, -13.42], [0.809, 4.434, -13.274], [0.072, 11.969, -11.554], [6.315, 1.514, -11.521], [6.103, 7.24, -11.467], [4.298, 11.856, -11.421], [2.251, 1.378, -11.441], [8.247, 5.853, -11.295], [1.88, 7.369, -11.338], [3.988, 6.003, -11.215], [8.269, 10.6, -9.426], [4.213, 10.467, -9.368], [8.27, 4.516, -9.245], [4.116, 4.561, -9.251], [6.279, 8.877, -9.403], [6.19, 2.958, -9.346], [2.072, 2.962, -9.351], [2.021, 9.024, -9.334], [8.281, 11.848, -7.277], [4.15, 11.834, -7.276], [0.012, 5.945, -7.235], [4.154, 5.963, -7.231], [2.077, 7.332, -7.3], [6.25, 7.306, -7.29], [2.063, 1.35, -7.281], [6.205, 1.367, -7.268], [0.0, 10.478, -5.193], [6.231, 8.88, -5.193], [0.0, 4.557, -5.193], [6.231, 2.96, -5.193], [4.154, 10.478, -5.193], [2.077, 8.88, -5.193], [4.154, 4.557, -5.193], [2.077, 2.96, -5.193], [0.0, 0.0, -3.116], [6.231, 7.283, -3.116], [0.0, 5.92, -3.116], [6.231, 1.363, -3.116], [4.154, 0.0, -3.116], [2.077, 7.283, -3.116], [4.154, 5.92, -3.116], [2.077, 1.363, -3.116], [0.0, 10.478, -1.038], [6.231, 8.88, -1.038], [0.0, 4.557, -1.038], [6.231, 2.96, -1.038], [4.154, 10.478, -1.038], [2.077, 8.88, -1.038], [4.154, 4.557, -1.038], [2.077, 2.96, -1.038], [0.0, 0.0, 1.038], [6.231, 7.283, 1.038], [0.0, 5.92, 1.038], [6.231, 1.363, 1.038], [4.154, 0.0, 1.038], [2.077, 7.283, 1.038], [4.154, 5.92, 1.038], [2.077, 1.363, 1.038], [0.0, 10.478, 3.116], [6.231, 8.88, 3.116], [0.0, 4.557, 3.116], [6.231, 2.96, 3.116], [4.154, 10.478, 3.116], [2.077, 8.88, 3.116], [4.154, 4.557, 3.116], [2.077, 2.96, 3.116], [0.0, 0.0, 5.193], [6.231, 7.283, 5.193], [0.0, 5.92, 5.193], [6.231, 1.363, 5.193], [4.154, 0.0, 5.193], [2.077, 7.283, 5.193], [4.154, 5.92, 5.193], [2.077, 1.363, 5.193], [8.266, 4.5, 7.193], [4.116, 4.537, 7.206], [4.205, 10.457, 7.278], [8.278, 10.579, 7.332], [2.024, 8.99, 7.219], [2.067, 2.946, 7.283], [6.191, 2.936, 7.279], [6.273, 8.867, 7.299], [3.982, 6.008, 9.148], [8.239, 5.855, 9.23], [1.874, 7.368, 9.255], [4.291, 11.834, 9.342], [2.245, 1.359, 9.366], [6.098, 7.247, 9.383], [0.068, 11.949, 9.463], [6.311, 1.493, 9.45], [0.804, 4.439, 11.205], [3.382, 5.038, 11.347], [6.719, 2.891, 11.702], [5.28, 8.179, 11.725], [2.986, 2.094, 11.771], [1.038, 8.204, 11.62], [4.27, 10.951, 11.856], [8.414, 10.776, 11.649], [4.597, 3.949, 13.214], [6.419, 10.502, 13.224], [0.791, 2.646, 13.264], [3.668, 6.544, 13.269], [2.853, 9.248, 13.29], [1.76, 11.8, 13.273], [8.232, 5.256, 13.313], [5.308, 1.204, 13.287], [7.325, 7.833, 13.387], [7.769, 0.645, 14.635], [0.403, 9.845, 14.735], [2.196, 4.597, 14.752], [5.919, 5.904, 14.755], [6.81, 3.257, 14.74], [1.345, 7.217, 14.674], [5.038, 8.511, 14.799], [3.122, 1.998, 14.778], [4.077, 11.173, 14.798], [6.409, 10.517, 16.065], [4.524, 3.942, 16.074], [0.82, 2.612, 16.085], [1.76, 11.825, 16.083], [8.217, 5.263, 16.098], [5.462, 1.296, 16.103], [3.606, 6.567, 16.087], [2.692, 9.2, 16.097], [7.339, 7.894, 16.147], [1.316, 7.228, 17.578], [5.913, 5.915, 17.586], [2.217, 4.596, 17.558], [0.391, 9.87, 17.571], [5.011, 8.541, 17.581], [7.765, 0.654, 17.566], [4.079, 11.172, 17.576], [6.826, 3.289, 17.578], [3.146, 1.966, 17.579], [7.311, 7.887, 18.996], [3.61, 6.572, 18.987], [8.223, 5.262, 18.988], [6.385, 10.521, 18.974], [2.698, 9.202, 18.98], [5.46, 1.314, 18.983], [1.771, 11.842, 18.986], [4.521, 3.944, 18.994], [0.834, 2.628, 18.971], [1.3, 7.238, 20.395], [5.907, 5.914, 20.413], [2.209, 4.606, 20.384], [0.394, 9.864, 20.385], [5.01, 8.544, 20.395], [7.772, 0.651, 20.385], [4.084, 11.191, 20.393], [6.832, 3.288, 20.393], [3.145, 1.975, 20.4]]}}, {"contact_face": "(010)", "contact_strains_percent": [5.4, -2.5], "area_angstrom2": 49.2, "formula": "As26Ga15In12Nb14Pt30", "electron_barrier_eV": -0.12, "hole_barrier_eV": 0.64, "interface_energy_J_per_m2": 1.02, "rough_electron_barriers_at_the_semiconductors_upper_and_lower_faces_from_the_field_in_its_middle_eV": [-0.05, -0.19], "k_mesh": [4, 4, 1], "largest_force_eV_per_angstrom": 0.066, "relaxation_settled": true, "thickest_mixed_layer_angstrom": 0.4, "contact_atoms": 44, "contact_atoms_over_3.6_angstrom_from_the_semiconductors": 27, "structure_from_the_learned_potential": {"lattice_angstrom": [[0.0, 5.92, 0.0], [-8.308, 0.0, 0.0], [3.412, -0.208, 40.749]], "species": ["Nb", "Pt", "Pt", "Nb", "Pt", "Pt", "Nb", "Nb", "Pt", "Pt", "Pt", "Pt", "As", "Ga", "Ga", "Pt", "As", "As", "As", "In", "In", "Ga", "Ga", "As", "As", "As", "In", "As", "In", "Ga", "As", "Ga", "As", "As", "In", "As", "In", "Ga", "As", "Ga", "As", "As", "In", "As", "In", "Ga", "As", "Ga", "As", "As", "As", "In", "In", "Ga", "Ga", "As", "As", "As", "In", "In", "As", "Ga", "Pt", "As", "As", "Ga", "Ga", "Pt", "Pt", "Pt", "Nb", "Pt", "Nb", "Pt", "Pt", "Nb", "Pt", "Nb", "Pt", "Nb", "Nb", "Pt", "Pt", "Pt", "Pt", "Nb", "Nb", "Pt", "Pt", "Pt", "Pt", "Nb", "Nb", "Pt", "Pt", "Pt", "Pt"], "cartesian_positions_angstrom": [[-1.992, 2.078, -15.489], [-7.515, 5.024, -15.468], [-7.52, 2.079, -15.446], [-2.0, 5.026, -15.422], [-4.749, 2.076, -15.424], [-4.753, 5.023, -15.414], [-6.156, 0.572, -13.587], [-6.156, 3.538, -13.544], [-0.588, 0.518, -13.488], [-0.589, 3.645, -13.482], [-3.364, 0.573, -13.429], [-3.401, 3.568, -13.377], [-1.783, 2.091, -12.012], [-4.609, 5.098, -11.65], [-7.655, 5.144, -11.625], [-7.452, 2.066, -11.653], [-4.909, 1.961, -11.608], [-8.297, 4.595, -9.311], [-4.224, 4.517, -9.282], [-2.085, 2.999, -9.394], [-6.304, 2.878, -9.278], [-4.134, 5.919, -7.255], [-8.307, 5.941, -7.224], [-2.07, 1.372, -7.326], [-6.217, 1.312, -7.236], [-4.154, 4.557, -5.193], [-6.231, 2.96, -5.193], [-8.308, 4.557, -5.193], [-2.077, 2.96, -5.193], [-4.154, 0.0, -3.116], [-6.231, 1.363, -3.116], [-8.308, 0.0, -3.116], [-2.077, 1.363, -3.116], [-4.154, 4.557, -1.038], [-6.231, 2.96, -1.038], [-8.308, 4.557, -1.038], [-2.077, 2.96, -1.038], [-4.154, 0.0, 1.038], [-6.231, 1.363, 1.038], [-8.308, 0.0, 1.038], [-2.077, 1.363, 1.038], [-4.154, 4.557, 3.116], [-6.231, 2.96, 3.116], [-8.308, 4.557, 3.116], [-2.077, 2.96, 3.116], [-4.154, 0.0, 5.193], [-6.231, 1.363, 5.193], [-8.308, 0.0, 5.193], [-2.077, 1.363, 5.193], [-4.126, 4.557, 7.262], [-0.036, 4.537, 7.281], [-6.231, 3.01, 7.23], [-2.088, 2.911, 7.3], [-4.159, 5.924, 9.324], [-8.311, 5.934, 9.324], [-6.242, 1.319, 9.24], [-2.068, 1.364, 9.446], [-4.358, 4.362, 11.208], [-6.412, 2.672, 11.414], [-2.05, 3.11, 11.451], [-8.172, 4.715, 11.521], [-4.046, 4.952, 13.556], [-1.487, 4.917, 13.594], [-1.328, 1.604, 13.667], [-4.127, 1.874, 13.697], [-6.921, 1.87, 13.888], [-7.089, 4.855, 13.914], [-5.445, 0.345, 15.349], [-5.448, 3.417, 15.365], [-8.28, 3.329, 15.543], [-2.696, 3.302, 15.557], [-8.238, 0.409, 15.631], [-2.691, 0.408, 15.646], [-4.151, 1.878, 17.447], [-4.12, 4.813, 17.453], [-6.865, 4.815, 17.483], [-1.358, 4.815, 17.517], [-6.872, 1.881, 17.5], [-1.371, 1.889, 17.53], [-2.741, 0.385, 19.437], [-2.741, 3.352, 19.447], [-8.243, 0.39, 19.445], [-8.24, 3.346, 19.454], [-5.508, 0.382, 19.44], [-5.509, 3.351, 19.457], [-6.882, 4.828, 21.4], [-6.883, 1.864, 21.392], [-4.096, 4.831, 21.41], [-4.101, 1.863, 21.405], [-1.362, 4.828, 21.392], [-1.366, 1.864, 21.391], [-2.724, 3.344, 23.349], [-2.723, 0.388, 23.354], [-8.257, 3.344, 23.346], [-8.257, 0.384, 23.351], [-5.523, 3.345, 23.347], [-5.522, 0.385, 23.356]]}, "structure_relaxed_in_r2scan": {"lattice_angstrom": [[0.0, 5.92, 0.0], [-8.308, 0.0, 0.0], [3.39, -0.201, 40.685]], "species": ["Nb", "Pt", "Pt", "Nb", "Pt", "Pt", "Nb", "Nb", "Pt", "Pt", "Pt", "Pt", "As", "Ga", "Ga", "Pt", "As", "As", "As", "In", "In", "Ga", "Ga", "As", "As", "As", "In", "As", "In", "Ga", "As", "Ga", "As", "As", "In", "As", "In", "Ga", "As", "Ga", "As", "As", "In", "As", "In", "Ga", "As", "Ga", "As", "As", "As", "In", "In", "Ga", "Ga", "As", "As", "As", "In", "In", "As", "Ga", "Pt", "As", "As", "Ga", "Ga", "Pt", "Pt", "Pt", "Nb", "Pt", "Nb", "Pt", "Pt", "Nb", "Pt", "Nb", "Pt", "Nb", "Nb", "Pt", "Pt", "Pt", "Pt", "Nb", "Nb", "Pt", "Pt", "Pt", "Pt", "Nb", "Nb", "Pt", "Pt", "Pt", "Pt"], "cartesian_positions_angstrom": [[-1.965, 2.082, -15.459], [-7.47, 5.027, -15.466], [-7.496, 2.079, -15.431], [-1.979, 5.028, -15.4], [-4.718, 2.074, -15.405], [-4.732, 5.031, -15.393], [-6.136, 0.58, -13.562], [-6.133, 3.547, -13.538], [-0.545, 0.496, -13.468], [-0.533, 3.687, -13.44], [-3.357, 0.547, -13.399], [-3.368, 3.606, -13.378], [-1.782, 2.09, -12.044], [-4.664, 5.075, -11.638], [-7.645, 5.16, -11.563], [-7.458, 2.05, -11.599], [-4.888, 1.98, -11.597], [-8.351, 4.547, -9.28], [-4.223, 4.538, -9.271], [-2.142, 2.948, -9.453], [-6.293, 2.901, -9.255], [-4.138, 5.932, -7.255], [-8.336, 5.922, -7.245], [-2.081, 1.385, -7.327], [-6.24, 1.3, -7.232], [-4.154, 4.557, -5.193], [-6.231, 2.96, -5.193], [-8.308, 4.557, -5.193], [-2.077, 2.96, -5.193], [-4.154, 0.0, -3.116], [-6.231, 1.363, -3.116], [-8.308, 0.0, -3.116], [-2.077, 1.363, -3.116], [-4.154, 4.557, -1.038], [-6.231, 2.96, -1.038], [-8.308, 4.557, -1.038], [-2.077, 2.96, -1.038], [-4.154, 0.0, 1.038], [-6.231, 1.363, 1.038], [-8.308, 0.0, 1.038], [-2.077, 1.363, 1.038], [-4.154, 4.557, 3.116], [-6.231, 2.96, 3.116], [-8.308, 4.557, 3.116], [-2.077, 2.96, 3.116], [-4.154, 0.0, 5.193], [-6.231, 1.363, 5.193], [-8.308, 0.0, 5.193], [-2.077, 1.363, 5.193], [-4.136, 4.562, 7.255], [-0.052, 4.533, 7.262], [-6.241, 3.011, 7.245], [-2.1, 2.901, 7.314], [-4.193, 5.931, 9.324], [-8.325, 5.908, 9.326], [-6.274, 1.318, 9.236], [-2.084, 1.352, 9.452], [-4.396, 4.36, 11.186], [-6.43, 2.634, 11.445], [-2.05, 3.161, 11.418], [-8.129, 4.703, 11.536], [-3.995, 4.931, 13.538], [-1.487, 4.883, 13.61], [-1.334, 1.532, 13.595], [-4.027, 1.885, 13.677], [-6.897, 1.903, 13.958], [-7.117, 4.861, 13.986], [-5.416, 0.352, 15.334], [-5.419, 3.449, 15.373], [-8.285, 3.334, 15.582], [-2.68, 3.328, 15.619], [-8.253, 0.453, 15.628], [-2.685, 0.401, 15.67], [-4.149, 1.879, 17.467], [-4.101, 4.825, 17.492], [-6.844, 4.822, 17.478], [-1.362, 4.836, 17.533], [-6.847, 1.882, 17.518], [-1.375, 1.892, 17.572], [-2.74, 0.402, 19.458], [-2.733, 3.36, 19.468], [-8.226, 0.391, 19.446], [-8.221, 3.365, 19.449], [-5.498, 0.392, 19.459], [-5.492, 3.362, 19.471], [-6.881, 4.835, 21.379], [-6.872, 1.873, 21.381], [-4.091, 4.848, 21.398], [-4.088, 1.869, 21.398], [-1.359, 4.835, 21.371], [-1.342, 1.871, 21.373], [-2.711, 3.349, 23.311], [-2.71, 0.402, 23.312], [-8.258, 3.368, 23.317], [-8.252, 0.374, 23.32], [-5.522, 3.368, 23.314], [-5.518, 0.385, 23.32]]}}, {"contact_face": "(110)", "contact_strains_percent": [-2.5, -2.6], "area_angstrom2": 98.4, "formula": "As52Ga24In28Nb30Pt61", "electron_barrier_eV": -0.18, "hole_barrier_eV": 0.7, "interface_energy_J_per_m2": 0.88, "rough_electron_barriers_at_the_semiconductors_upper_and_lower_faces_from_the_field_in_its_middle_eV": [-0.08, -0.28], "k_mesh": [4, 2, 1], "largest_force_eV_per_angstrom": 0.109, "relaxation_settled": true, "thickest_mixed_layer_angstrom": 0.1, "contact_atoms": 91, "contact_atoms_over_3.6_angstrom_from_the_semiconductors": 61, "structure_from_the_learned_potential": {"lattice_angstrom": [[-8.308, 0.0, 0.0], [-4.154, -11.84, 0.0], [-4.473, -6.238, 41.957]], "species": ["Nb", "Pt", "Pt", "Nb", "Nb", "Pt", "Pt", "Pt", "Nb", "Pt", "Nb", "Pt", "Pt", "Pt", "Pt", "Pt", "Pt", "Nb", "Nb", "Pt", "Pt", "Pt", "Pt", "Nb", "Nb", "Pt", "Pt", "Nb", "Pt", "Pt", "As", "As", "As", "In", "In", "In", "In", "As", "Ga", "As", "As", "Ga", "Ga", "Ga", "As", "As", "As", "As", "As", "As", "In", "In", "In", "In", "Ga", "Ga", "Ga", "Ga", "As", "As", "As", "As", "As", "In", "As", "In", "As", "In", "As", "In", "Ga", "As", "Ga", "As", "Ga", "As", "Ga", "As", "As", "In", "As", "In", "As", "In", "As", "In", "Ga", "As", "Ga", "As", "Ga", "As", "Ga", "As", "As", "In", "As", "In", "As", "In", "As", "In", "Ga", "As", "Ga", "As", "Ga", "As", "Ga", "As", "As", "As", "As", "As", "In", "In", "In", "In", "Ga", "Ga", "As", "Ga", "As", "Ga", "As", "As", "As", "In", "In", "Pt", "As", "In", "In", "As", "As", "Pt", "Pt", "Nb", "Pt", "Pt", "Nb", "Pt", "Nb", "Pt", "Nb", "Pt", "Pt", "Nb", "Pt", "Pt", "Pt", "Pt", "Pt", "Pt", "Pt", "Nb", "Nb", "Pt", "Pt", "Pt", "Pt", "Nb", "Pt", "Nb", "Nb", "Nb", "Nb", "Nb", "Nb", "Nb", "Pt", "Pt", "Pt", "Pt", "Pt", "Pt", "Pt", "Pt", "Pt", "Pt", "Nb", "Nb", "Nb", "Nb", "Nb", "Pt", "Pt", "Pt", "Pt", "Pt", "Pt", "Pt", "Pt", "Pt", "Pt"], "cartesian_positions_angstrom": [[-4.144, -9.208, -18.484], [-6.949, -9.222, -18.514], [-9.652, -9.221, -18.513], [-4.144, -4.478, -18.796], [-8.298, -2.094, -18.314], [-9.665, -4.494, -18.849], [-6.937, -4.495, -18.849], [-5.52, -2.106, -18.253], [-8.297, -11.578, -17.898], [-2.769, -2.106, -18.251], [-8.299, -6.825, -18.22], [-5.523, -6.812, -18.103], [-2.768, -6.814, -18.102], [-11.081, -11.537, -17.788], [-5.517, -11.535, -17.792], [-11.071, -8.993, -16.166], [-5.53, -8.994, -16.17], [-8.298, -4.271, -16.439], [-8.299, -9.005, -16.01], [-2.752, -4.339, -16.419], [-6.906, -1.891, -15.806], [-5.539, -4.338, -16.423], [-1.381, -1.89, -15.804], [-4.145, -1.986, -15.817], [-4.146, -6.586, -15.77], [-6.928, -6.57, -15.7], [-9.668, -6.572, -15.705], [-4.146, -11.293, -15.523], [-9.708, -11.276, -15.334], [-6.885, -11.274, -15.331], [-8.299, -7.338, -13.706], [-4.143, -0.629, -13.692], [-8.297, -1.348, -13.729], [-5.82, -3.498, -13.853], [-2.473, -3.491, -13.848], [-10.448, -9.137, -13.546], [-6.147, -9.123, -13.546], [-4.138, -7.363, -13.279], [-8.302, -5.958, -11.524], [-6.213, -4.59, -11.518], [-2.078, -4.589, -11.515], [-4.145, -5.972, -11.306], [-8.304, -0.047, -11.424], [-4.145, 0.098, -11.287], [-10.404, -10.484, -11.327], [-6.195, -10.478, -11.33], [-8.303, -7.266, -9.398], [-4.148, -1.416, -9.366], [-8.302, -1.385, -9.36], [-4.149, -7.26, -9.238], [-6.247, -2.981, -9.412], [-2.05, -2.981, -9.409], [-10.393, -8.84, -9.287], [-6.214, -8.84, -9.286], [-8.306, -5.911, -7.273], [-4.152, -0.022, -7.268], [-8.306, -0.006, -7.261], [-4.152, -5.88, -7.212], [-10.374, -10.492, -7.266], [-2.068, -4.539, -7.298], [-6.235, -10.492, -7.266], [-6.235, -4.539, -7.298], [-8.308, -7.283, -5.193], [-10.385, -8.88, -5.193], [-4.154, -7.283, -5.193], [-6.231, -8.88, -5.193], [-4.154, -1.363, -5.193], [-6.231, -2.96, -5.193], [-8.308, -1.363, -5.193], [-2.077, -2.96, -5.193], [-8.308, -5.92, -3.116], [-10.385, -10.478, -3.116], [-4.154, -5.92, -3.116], [-6.231, -10.478, -3.116], [-4.154, 0.0, -3.116], [-6.231, -4.557, -3.116], [-8.308, 0.0, -3.116], [-2.077, -4.557, -3.116], [-8.308, -7.283, -1.038], [-10.385, -8.88, -1.038], [-4.154, -7.283, -1.038], [-6.231, -8.88, -1.038], [-4.154, -1.363, -1.038], [-6.231, -2.96, -1.038], [-8.308, -1.363, -1.038], [-2.077, -2.96, -1.038], [-8.308, -5.92, 1.038], [-10.385, -10.478, 1.038], [-4.154, -5.92, 1.038], [-6.231, -10.478, 1.038], [-4.154, 0.0, 1.038], [-6.231, -4.557, 1.038], [-8.308, 0.0, 1.038], [-2.077, -4.557, 1.038], [-8.308, -7.283, 3.116], [-10.385, -8.88, 3.116], [-4.154, -7.283, 3.116], [-6.231, -8.88, 3.116], [-4.154, -1.363, 3.116], [-6.231, -2.96, 3.116], [-8.308, -1.363, 3.116], [-2.077, -2.96, 3.116], [-8.308, -5.92, 5.193], [-10.385, -10.478, 5.193], [-4.154, -5.92, 5.193], [-6.231, -10.478, 5.193], [-4.154, 0.0, 5.193], [-6.231, -4.557, 5.193], [-8.308, 0.0, 5.193], [-2.077, -4.557, 5.193], [-8.368, -1.484, 7.212], [-4.162, -7.198, 7.329], [-8.314, -7.177, 7.397], [-4.134, -1.471, 7.159], [-6.236, -2.983, 7.26], [-2.092, -3.128, 7.377], [-10.386, -8.768, 7.207], [-6.264, -8.756, 7.18], [-4.09, -5.843, 9.447], [-8.419, -0.026, 9.148], [-6.146, -4.418, 9.438], [-8.014, -6.011, 9.692], [-1.916, -4.63, 9.584], [-4.237, -0.088, 9.136], [-10.484, -10.561, 9.116], [-6.34, -10.539, 9.092], [-8.503, -0.91, 11.582], [-2.224, -2.924, 11.592], [-6.388, -2.852, 11.57], [-7.203, -6.934, 11.899], [-4.714, -7.171, 11.585], [-11.149, -9.565, 11.378], [-6.49, -9.518, 11.422], [-4.273, -1.19, 11.299], [-9.63, -7.354, 11.976], [-3.191, -6.582, 13.496], [-5.835, -1.92, 14.175], [-8.58, -2.005, 13.984], [-3.082, -1.898, 14.143], [-5.814, -6.656, 14.449], [-8.633, -6.624, 14.335], [-9.995, -9.069, 13.856], [-4.442, -4.304, 13.962], [-5.815, -11.434, 13.355], [-4.487, -8.977, 13.882], [-11.366, -11.462, 13.35], [-7.258, -9.089, 13.935], [-8.612, -11.461, 13.445], [-1.658, -4.324, 13.887], [-7.206, -4.379, 13.693], [-7.26, -1.783, 16.541], [-1.668, -1.782, 16.536], [-10.007, -6.546, 16.776], [-7.264, -6.536, 16.835], [-3.106, -8.913, 16.244], [-4.463, -1.774, 16.494], [-4.437, -6.558, 16.744], [-7.252, -11.328, 15.774], [-5.826, -8.925, 16.289], [-10.0, -11.309, 15.772], [-3.124, -4.209, 16.219], [-8.631, -8.917, 16.316], [-5.85, -4.194, 16.189], [-4.462, -11.311, 15.906], [-8.621, -4.185, 16.321], [-4.469, -4.023, 18.7], [-8.626, -6.375, 19.172], [-4.464, -8.738, 18.741], [-8.622, -11.109, 18.315], [-8.621, -1.612, 18.875], [-1.678, -4.022, 18.617], [-5.819, -6.354, 19.25], [-10.005, -8.736, 18.734], [-5.839, -11.128, 18.229], [-5.828, -1.612, 18.966], [-7.252, -4.018, 18.634], [-3.089, -6.349, 19.286], [-7.254, -8.743, 18.744], [-11.407, -11.148, 18.242], [-3.097, -1.606, 18.965], [-4.466, -6.188, 21.637], [-8.62, -8.539, 21.204], [-4.465, -10.914, 20.748], [-8.617, -13.249, 21.304], [-8.617, -3.827, 21.113], [-9.984, -6.152, 21.736], [-5.842, -8.544, 21.2], [-9.986, -10.934, 20.678], [-5.832, -13.251, 21.399], [-5.83, -3.827, 21.044], [-7.252, -6.157, 21.717], [-3.089, -8.544, 21.204], [-7.251, -10.937, 20.676], [-11.405, -13.252, 21.398], [-3.097, -3.829, 21.037]]}, "structure_relaxed_in_r2scan": {"lattice_angstrom": [[-8.308, 0.0, 0.0], [-4.154, -11.84, 0.0], [-4.465, -6.166, 41.982]], "species": ["Nb", "Pt", "Pt", "Nb", "Nb", "Pt", "Pt", "Pt", "Nb", "Pt", "Nb", "Pt", "Pt", "Pt", "Pt", "Pt", "Pt", "Nb", "Nb", "Pt", "Pt", "Pt", "Pt", "Nb", "Nb", "Pt", "Pt", "Nb", "Pt", "Pt", "As", "As", "As", "In", "In", "In", "In", "As", "Ga", "As", "As", "Ga", "Ga", "Ga", "As", "As", "As", "As", "As", "As", "In", "In", "In", "In", "Ga", "Ga", "Ga", "Ga", "As", "As", "As", "As", "As", "In", "As", "In", "As", "In", "As", "In", "Ga", "As", "Ga", "As", "Ga", "As", "Ga", "As", "As", "In", "As", "In", "As", "In", "As", "In", "Ga", "As", "Ga", "As", "Ga", "As", "Ga", "As", "As", "In", "As", "In", "As", "In", "As", "In", "Ga", "As", "Ga", "As", "Ga", "As", "Ga", "As", "As", "As", "As", "As", "In", "In", "In", "In", "Ga", "Ga", "As", "Ga", "As", "Ga", "As", "As", "As", "In", "In", "Pt", "As", "In", "In", "As", "As", "Pt", "Pt", "Nb", "Pt", "Pt", "Nb", "Pt", "Nb", "Pt", "Nb", "Pt", "Pt", "Nb", "Pt", "Pt", "Pt", "Pt", "Pt", "Pt", "Pt", "Nb", "Nb", "Pt", "Pt", "Pt", "Pt", "Nb", "Pt", "Nb", "Nb", "Nb", "Nb", "Nb", "Nb", "Nb", "Pt", "Pt", "Pt", "Pt", "Pt", "Pt", "Pt", "Pt", "Pt", "Pt", "Nb", "Nb", "Nb", "Nb", "Nb", "Pt", "Pt", "Pt", "Pt", "Pt", "Pt", "Pt", "Pt", "Pt", "Pt"], "cartesian_positions_angstrom": [[-4.149, -9.229, -18.439], [-6.966, -9.242, -18.45], [-9.644, -9.245, -18.442], [-4.15, -4.467, -18.898], [-8.306, -2.13, -18.296], [-9.678, -4.508, -18.943], [-6.925, -4.505, -18.945], [-5.521, -2.114, -18.244], [-8.305, -11.598, -17.854], [-2.779, -2.114, -18.249], [-8.305, -6.807, -18.345], [-5.517, -6.817, -18.17], [-2.786, -6.82, -18.175], [-11.097, -11.575, -17.749], [-5.514, -11.576, -17.75], [-11.082, -8.957, -16.13], [-5.526, -8.958, -16.136], [-8.304, -4.276, -16.503], [-8.303, -8.968, -16.022], [-2.747, -4.302, -16.52], [-6.906, -1.907, -15.719], [-5.554, -4.301, -16.518], [-1.392, -1.903, -15.723], [-4.148, -1.973, -15.795], [-4.148, -6.535, -15.852], [-6.928, -6.513, -15.738], [-9.681, -6.512, -15.741], [-4.152, -11.214, -15.53], [-9.708, -11.221, -15.312], [-6.898, -11.218, -15.313], [-8.305, -7.269, -13.721], [-4.145, -0.607, -13.698], [-8.301, -1.193, -13.728], [-5.813, -3.632, -13.924], [-2.458, -3.646, -13.932], [-10.422, -9.113, -13.531], [-6.176, -9.105, -13.534], [-4.142, -7.39, -13.271], [-8.3, -5.948, -11.527], [-6.213, -4.585, -11.518], [-2.079, -4.586, -11.517], [-4.146, -5.975, -11.326], [-8.303, -0.038, -11.409], [-4.147, 0.089, -11.295], [-10.401, -10.483, -11.317], [-6.204, -10.48, -11.32], [-8.303, -7.262, -9.391], [-4.15, -1.409, -9.352], [-8.304, -1.377, -9.34], [-4.149, -7.261, -9.241], [-6.244, -2.973, -9.425], [-2.054, -2.973, -9.424], [-10.391, -8.842, -9.291], [-6.216, -8.842, -9.291], [-8.305, -5.913, -7.28], [-4.151, -0.022, -7.27], [-8.306, 0.001, -7.261], [-4.152, -5.882, -7.223], [-10.374, -10.489, -7.26], [-2.067, -4.538, -7.304], [-6.237, -10.489, -7.26], [-6.236, -4.537, -7.304], [-8.308, -7.283, -5.193], [-10.385, -8.88, -5.193], [-4.154, -7.283, -5.193], [-6.231, -8.88, -5.193], [-4.154, -1.363, -5.193], [-6.231, -2.96, -5.193], [-8.308, -1.363, -5.193], [-2.077, -2.96, -5.193], [-8.308, -5.92, -3.116], [-10.385, -10.478, -3.116], [-4.154, -5.92, -3.116], [-6.231, -10.478, -3.116], [-4.154, 0.0, -3.116], [-6.231, -4.557, -3.116], [-8.308, 0.0, -3.116], [-2.077, -4.557, -3.116], [-8.308, -7.283, -1.038], [-10.385, -8.88, -1.038], [-4.154, -7.283, -1.038], [-6.231, -8.88, -1.038], [-4.154, -1.363, -1.038], [-6.231, -2.96, -1.038], [-8.308, -1.363, -1.038], [-2.077, -2.96, -1.038], [-8.308, -5.92, 1.038], [-10.385, -10.478, 1.038], [-4.154, -5.92, 1.038], [-6.231, -10.478, 1.038], [-4.154, 0.0, 1.038], [-6.231, -4.557, 1.038], [-8.308, 0.0, 1.038], [-2.077, -4.557, 1.038], [-8.308, -7.283, 3.116], [-10.385, -8.88, 3.116], [-4.154, -7.283, 3.116], [-6.231, -8.88, 3.116], [-4.154, -1.363, 3.116], [-6.231, -2.96, 3.116], [-8.308, -1.363, 3.116], [-2.077, -2.96, 3.116], [-8.308, -5.92, 5.193], [-10.385, -10.478, 5.193], [-4.154, -5.92, 5.193], [-6.231, -10.478, 5.193], [-4.154, 0.0, 5.193], [-6.231, -4.557, 5.193], [-8.308, 0.0, 5.193], [-2.077, -4.557, 5.193], [-8.366, -1.473, 7.21], [-4.156, -7.182, 7.334], [-8.304, -7.169, 7.373], [-4.122, -1.453, 7.155], [-6.226, -2.958, 7.25], [-2.086, -3.128, 7.395], [-10.382, -8.756, 7.204], [-6.248, -8.743, 7.169], [-4.087, -5.84, 9.495], [-8.4, -0.012, 9.155], [-6.136, -4.411, 9.404], [-7.949, -6.058, 9.707], [-1.894, -4.659, 9.576], [-4.215, -0.079, 9.154], [-10.474, -10.532, 9.115], [-6.315, -10.524, 9.068], [-8.545, -0.889, 11.591], [-2.254, -3.035, 11.639], [-6.383, -2.977, 11.605], [-7.253, -6.928, 11.964], [-4.743, -7.09, 11.722], [-11.157, -9.49, 11.358], [-6.515, -9.461, 11.381], [-4.297, -1.259, 11.256], [-9.695, -7.241, 12.048], [-3.182, -6.625, 13.723], [-5.822, -1.927, 14.104], [-8.568, -2.031, 13.993], [-3.086, -1.916, 14.062], [-5.851, -6.708, 14.51], [-8.641, -6.706, 14.463], [-9.998, -9.094, 13.8], [-4.45, -4.317, 14.128], [-5.835, -11.423, 13.254], [-4.502, -9.027, 13.906], [-11.367, -11.44, 13.271], [-7.261, -9.124, 13.917], [-8.611, -11.446, 13.398], [-1.656, -4.333, 13.989], [-7.192, -4.399, 13.778], [-7.264, -1.84, 16.486], [-1.659, -1.844, 16.472], [-10.04, -6.606, 16.905], [-7.268, -6.614, 16.905], [-3.111, -8.963, 16.209], [-4.459, -1.804, 16.44], [-4.454, -6.65, 16.868], [-7.252, -11.38, 15.695], [-5.81, -8.993, 16.267], [-9.999, -11.35, 15.689], [-3.125, -4.283, 16.353], [-8.642, -8.958, 16.311], [-5.85, -4.269, 16.319], [-4.469, -11.386, 15.866], [-8.629, -4.252, 16.435], [-4.472, -4.048, 18.801], [-8.624, -6.414, 19.296], [-4.463, -8.729, 18.741], [-8.617, -11.094, 18.222], [-8.619, -1.585, 18.831], [-1.669, -4.039, 18.724], [-5.845, -6.355, 19.36], [-10.008, -8.751, 18.745], [-5.844, -11.126, 18.147], [-5.812, -1.61, 18.886], [-7.263, -4.003, 18.737], [-3.09, -6.36, 19.398], [-7.251, -8.741, 18.747], [-11.401, -11.143, 18.147], [-3.094, -1.603, 18.895], [-4.469, -6.182, 21.734], [-8.618, -8.512, 21.23], [-4.462, -10.83, 20.655], [-8.612, -13.184, 21.231], [-8.617, -3.806, 21.195], [-9.99, -6.13, 21.826], [-5.841, -8.513, 21.229], [-9.996, -10.89, 20.587], [-5.824, -13.202, 21.329], [-5.821, -3.79, 21.141], [-7.247, -6.129, 21.814], [-3.089, -8.514, 21.236], [-7.236, -10.888, 20.577], [-11.401, -13.201, 21.337], [-3.099, -3.788, 21.133]]}}], "notes_on_the_results": {"notes": ["at electron barriers under 0.17 eV the Fermi level is inside r²SCAN's own conduction band, whose electrons may hold the barrier up", "in 1 of its 4 cells the two crystals have mixed, so the interface isn't abrupt: the barrier there is that of the mixed layer found, and not of the contact's own crystal and face, and the interface energy includes the heat of that reaction, as far as this thin cell and short search let it go", "the search could add or remove atoms at the chemical potentials given, as if from a reservoir, and the interface energy includes what that gained; had the two crystals been their only source, with pure elements left over or the alloy's proportions shifted, the same cells would give 1.17 J/m², or less if those elements reacted in turn", "the calculated gap is 0.2 to 0.4 eV narrower than the measured one"]}, "run_times": ["structure search with the learned potential PET-MAD, 7 runs (88 to 203 atoms): 615 to 1,381 s each on 16 vCPUs (AMD EPYC).", "r²SCAN relaxation in our DFT code, 3 runs (185 to 203 atoms): 369 to 621 s each on 60 vCPUs (AMD EPYC, Intel Xeon).", "r²SCAN single point in our DFT code (203 atoms): 784 s on 60 vCPUs (Intel Xeon).", "r²SCAN single point in our DFT code, 2 runs (185 to 195 atoms): 150 to 191 s each on 60 vCPUs (Intel Xeon).", "r²SCAN relaxation in our DFT code (97 atoms): 138 s on 16 vCPUs (Intel Xeon).", "r²SCAN single point in our DFT code (97 atoms): 428 s on 16 vCPUs (Intel Xeon)."]}